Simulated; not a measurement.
{"formula": "Rb2VSe5", "space_group": "C2", "property": "refractive index and optical absorption", "method": {"name": "r²SCAN+rVV10 by independent particles, moved to HSE06's gap, without excitons, local fields, phonons or spin–orbit coupling", "program": "dft", "known_error": "We have no test on magnets, and in our tests on 54 other crystals with direct gaps over 1.2 eV, it missed the refractive index measured below the gap by 3% on average."}, "notes": ["In a magnet one shift for all transitions is crude, and those within an ion's own shell, which colour many such crystals, are missing.", "HSE06 can open a false gap in a magnetic chalcogenide, pnictide or intermetallic compound of V, Cr, Fe, Co or Ni that is really a metal, or make a real gap far too wide: in one of our tests three times the measured one.", "The onsets share the error of HSE06's gap. In our tests on 44 magnetic insulators of 3d metals, HSE06 missed the measured gap, mostly an edge of absorption, by 0.7 eV on average, and was usually too wide.", "The remaining notes are on the crystal's structure and ground state.", "Without a U, the gap in r²SCAN+rVV10 of a compound with moments on an open d shell can be several times too narrow.", "r²SCAN+rVV10 can choose the wrong magnetic order, or give one to a crystal that really has none."], "structure": {"cell": {"a": 15.102, "b": 6.851, "c": 5.193, "beta": 107.16}, "sites": [["Rb", "4c", 0.1551, 0, 0.6459], ["V", "2a", 0, 0.3849, 0], ["Se", "2a", 0, 0.0559, 0], ["Se", "4c", 0.1155, 0.5497, 0.3653], ["Se", "4c", 0.1328, 0.471, 0.8332]], "relaxed_in": "r²SCAN+rVV10", "starting_structure": "a calculated one from the Alexandria database"}, "values": {"refractive_index_at_long_wavelengths": 2.74, "electronic_permittivity": 7.94, "refractive_index_at_589_nm": 2.89, "refractive_index_at_589_nm_by_polarisation": {"at 31° from c": 3.01, "at 14° from a": 2.61, "along b": 2.94}, "birefringence_at_long_wavelengths": 1.472, "birefringence_at_589_nm": 0.4, "abbe_number": null, "onset_of_direct_absorption_at_1_per_μm_eV": 1.5, "onset_above_band_gap_eV": 0.12, "onset_of_direct_absorption_at_10_per_μm_eV": 1.61, "direct_absorption_at_589_nm_per_μm": 21, "efficiency_of_an_ideal_solar_cell_0.5_μm_thick_by_direct_absorption_percent": 29.3}, "ground_state": {"method": "r²SCAN+rVV10", "program": "dft", "energy_above_hull_meV_per_atom": 56, "magnetic_order": "antiferromagnetic"}, "notes_on_the_results": {"notes": ["Every transition is moved up by 0.54 eV, which makes the least direct gap 1.44 eV, as in HSE06. The band gap in HSE06 is 1.38 eV, and without phonons nothing is absorbed between the two.", "The transition across r²SCAN+rVV10's least direct gap is forbidden or nearly so: its Kane energy 2|p|²/m is under 0.01 eV. The first transition at that point whose mean Kane energy is 1 eV or more lies 0.15 eV higher.", "The polarisations' onsets lie close together: their spread, from where one reaches 1 per μm to where all do, is 0.07 eV.", "Up to 8 eV, the mean ε₂, smoothed by 0.1 eV, has 5 peaks, of which the lowest in energy and the most prominent are 8.5 at 1.8 eV, 9.6 at 2.3 eV, 6.4 at 3.6 eV and 5.9 at 4.9 eV.", "Light of 589 nm lies above the direct gap, so the index there is the real part of a complex one, which we haven't tested and which can change fast with the wavelength. The mean index doesn't rise from 656 nm to 486, where it is 2.94 and 2.45, so it has no Abbe number.", "The mean indices, the absorption, its onsets and the efficiency are from n and k averaged over the three principal polarisations, whose permittivities are the eigenvalues of the complex tensor. The electronic permittivity is the mean of those eigenvalues in the static limit, and so needn't be the mean index squared. At 589 nm the three polarisations have indices of 2.46, 2.94 and 3.27, and coefficients 4πk/λ of 3.6, 10 and 48 per μm. The principal polarisations aren't all linear here, so their indices differ from those of linear ones, which give the birefringence. Where the polarisations differ much, a real film or powder can be far from their mean, depending on its grains' size and orientation.", "Sunlight (AM1.5G) offers 33.6 mA/cm² above the band gap of 1.38 eV, of which a film 500 nm thick on a mirror, with no reflection at its front, absorbs 29.5 by direct transitions. With only the radiative loss of a perfect absorber with that gap, a film's efficiency would be 29.3%."]}, "run_times": {"this_property": ["HSE06 single point with band energies (16 atoms, 15 k-points, bands at 8 k-points, spin-polarised): 1.9 min on 16 vCPUs (Intel Xeon).", "r²SCAN+rVV10 single point with independent-particle optics (16 atoms, 72 k-points, 36-point k-mesh for the optics, 210 bands, k·p interpolation between the k-points, spin-polarised): 58 s on 16 vCPUs (AMD EPYC).", "r²SCAN+rVV10 single point with independent-particle optics (16 atoms, 72 k-points, 1 k-point for the optics, 37 empty bands, spin-polarised): 1.8 min on 16 vCPUs (Intel Xeon).", "Together these used 75 vCPU-minutes."]}}